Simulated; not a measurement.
{"formula": "Li4ZnAl3", "space_group": "P-4m2", "property": "plasma frequency and Fermi velocity", "method": {"name": "r²SCAN", "program": "The DFT code and BoltzTraP2 26.3.1", "known_error": "In our tests on 28 metals, its plasma frequencies missed the measured ones by 13% in the median and were mostly too high, most of all in the magnets Fe and FeSn, at 1.7 and 2.6 times the measured."}, "notes": ["BoltzTraP2 interpolated the bands from 168 irreducible k-points. The sums over the Fermi surface are at 300 K, without spin–orbit coupling. The plasma frequency is Drude's, unscreened. All electrons are taken to have one mean free path λ, which isn't calculated. Correlations that make electrons heavier are left out."], "structure": {"cell": {"a": 4.414, "c": 6.267}, "sites": [["Li", "1a", 0, 0, 0], ["Li", "1c", 0.5, 0.5, 0.5], ["Li", "2g", 0, 0.5, 0.2383], ["Zn", "1b", 0.5, 0.5, 0], ["Al", "1d", 0, 0, 0.5], ["Al", "2g", 0, 0.5, 0.7576]], "relaxed_in": "r²SCAN", "starting_structure": "a calculated one from the Open Quantum Materials Database"}, "values": {"plasma_frequency_eV": 5.48, "rms_fermi_velocity_1e5_m_per_s": 10.1, "resistivity_times_mean_free_path_1e-16_ohm_m2": 17.4, "lowest_plasma_frequency_eV": 5.3, "highest_plasma_frequency_eV": 5.56, "resistivity_times_mean_free_path_along_best_axis_1e-16_ohm_m2": 16.6, "resistivity_times_mean_free_path_along_worst_axis_1e-16_ohm_m2": 19.3}, "ground_state": {"method": "r²SCAN", "program": "dft", "energy_above_hull_meV_per_atom": 0, "magnetic_order": "none"}, "notes_on_the_results": {"notes": ["The plasma frequency is 5.56 eV in the ab plane and 5.30 along c, with a root mean square of 5.48. On their own k-mesh, these sums have 0.17 states per eV and atom at the Fermi level.", "The resistivity times λ is 16.6 × 10⁻¹⁶ Ω m² in the ab plane and 19.3 along c, with a harmonic mean of 17.4."]}, "run_times": {"this_property": ["r²SCAN single point with band energies, 2 runs (8 atoms, 392 k-points): 12 s (bands at 72 k-points) and 16 s (bands at 168 k-points) on 4 vCPUs (Intel Xeon).", "r²SCAN single point with band energies (8 atoms, 392 k-points, bands at 320 k-points): 9 s on 16 vCPUs (Intel Xeon).", "BoltzTraP2, band interpolation and Boltzmann transport, 2 runs (8 atoms, 4 bands): 9 s (168 irreducible k-points) and 10 s (72 irreducible k-points) on 4 vCPUs (Intel Xeon).", "Together these used 5.5 vCPU-minutes."]}}